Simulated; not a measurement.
{"formula": "BaPtWO6", "space_group": "P312", "property": "band gap under pressure", "method": {"name": "r²SCAN, from cells of slightly less and more volume with the shape and atoms relaxed, at 0 K", "program": "dft", "known_error": "In our tests of r²SCAN on nine mostly stiff crystals without moments, the gap's dE/d ln V was on average 1.0 eV from the measured one and its dE/dP 7 meV per GPa, though a soft crystal's error per GPa can be many times that."}, "notes": ["The slopes leave out spin–orbit coupling, which can change them.", "The remaining notes are on the crystal's structure and ground state.", "In our tests on compounds of Rh, Ir, Pd, Pt or Au with oxygen or a halogen, the gap in r²SCAN was typically 30 to 50% narrower than HSE06's, which may itself be too wide.", "With spin–orbit coupling a gap in r²SCAN is usually too narrow, so it needn't be nearer the real one than the gap without."], "caution": "Some of these results are doubtful; see the notes after them.", "values": {"gap_slope_with_pressure_meV_per_GPa": 6.3, "gap_slope_with_log_volume_eV": -0.57, "least_direct_gap_slope_with_log_volume_eV": -0.6, "hydrostatic_bulk_modulus_GPa": 91.6}, "structure": {"cell": {"a": 5.294, "c": 5.704}, "sites": [["Ba", "1a", 0, 0, 0], ["Pt", "1d", "1/3", "2/3", 0.5], ["W", "1f", "2/3", "1/3", 0.5], ["O", "6l", 0.388, 0.0126, 0.689]], "relaxed_in": "r²SCAN", "starting_structure": "a calculated one from the Alexandria database"}, "ground_state": {"method": "r²SCAN", "program": "dft", "energy_above_hull_meV_per_atom": 109, "band_gap_eV": 2.1, "band_gap_with_spin_orbit_eV": 1.86, "magnetic_order": "none"}, "notes_on_the_results": {"notes": ["With 2% less and more volume (steps of 0.02 in ln V), and the shape and atoms relaxed, the pressure changes by +1.91 and −1.75 GPa, which is a bulk modulus of 91.6 GPa. Each 1% of volume changes a by 0.17% and c by 0.67%.", "The r²SCAN gap changes by +10 meV when squeezed and by −13 meV when stretched, so dE/d ln V is −0.57 eV and dE/dP is 6.3 meV per GPa.", "The least direct gap changes by +10 meV when squeezed and by −14 meV when stretched, so its dE/d ln V is −0.60 eV and its dE/dP is 6.5 meV per GPa.", "A slope of under 1 eV in the volume is within the method's error, so even its sign is unsure."]}, "run_times": {"this_property": ["r²SCAN relaxation in a fixed cell, 5 runs (9 atoms, 7×7×7 k-mesh): from 7 s (1 step) to 12 s (3 steps) on 16 vCPUs (AMD EPYC), summing to 47 s.", "r²SCAN single point with band energies, 3 runs (9 atoms, 81 k-points, bands at 43 k-points): 12 to 15 s each on 4 vCPUs (AMD EPYC), summing to 39 s.", "Together these used 15 vCPU-minutes."]}}